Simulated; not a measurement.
{"formula": "MnFeTi2O6", "space_group": "P1", "property": "lattice thermal conductivity", "of": {"temperature_K": 300}, "method": {"name": "the phonons' Boltzmann equation with three-phonon, four-phonon and isotope scattering but none by spins, and wave-like tunnelling between branches, on forces from r²SCAN+U", "program": "The DFT code, phono3py 4.13 and FourPhonon 1.3, with our own scripts for the force constants", "known_error": "In our test of r²SCAN near 300 K on 44 crystals that are bonded in three dimensions, it lay typically 13% above single crystals' measured values and 50% above polycrystals', and one in ten was off by a factor of 2. None of those was a metal or a magnet, or held hydrogen."}, "notes": ["The crystal is taken as perfectly ordered, and any mixing of its elements on one kind of site, as in a solid solution, would usually lower the conductivity, and greatly if their masses differ widely.", "The conductivity is a mean over directions, for the perfect lattice as it is at 0 K, whether or not that survives to this temperature.", "The force constants were fitted to the forces in 142 randomly displaced supercells, with Born charges found by perturbation theory with PBEsol+U, on the crystal as relaxed in that, with a U of 3.5 eV on Fe and 3.9 eV on Mn.", "The forces are those of the antiferromagnetic state that was calculated, at 0 K. Heat that the spins carry is left out, and so is their scattering of phonons. That scattering would lower the lattice's part, above all where the spins are disordered. In our test at 300 K, MnF₂, MnO and MnTe, and NiO and Fe₂O₃ with a U, came out at 0.7 to 1.4 times their measured conductivities, but Cr₂O₃ at 3.4 times.", "The strongest bonds set the cubic forces' share, which says little of a loosely held atom.", "The carriers' medians are weighted by the heat that each mode carries, and that of the free path needn't be the product of the other two. These medians follow whichever modes still carry the heat, so more scattering can raise them.", "Branches are counted from the lowest at each wavevector.", "The phonons' mesh has 1,089 wavevectors, and a listed mode's share of the heat is that of all its equivalent wavevectors together. The modes nearest Γ also stand for the longer waves that the mesh misses, so their shares, and those of the lowest frequencies, depend on the mesh.", "Tunnelling between branches is in the conductivity, and is left out of the shares of the heat and of the medians.", "An element's sites are numbered in the order in which the structure lists them.", "The heat capacity and the diffusivity too are the vibrations' alone.", "Wavevectors q are in the reciprocal axes of the conventional cell.", "The remaining notes are on the crystal's structure and ground state.", "In our tests on oxides, the gap in r²SCAN with a U missed measured ones by 0.5 eV on average, and was about as often too wide as too narrow.", "r²SCAN+U can choose the wrong magnetic order, or give one to a crystal that really has none."], "values": {"conductivity_W_per_m_K": 7.4, "conductivity_by_axis_W_per_m_K": {"a": 7.5, "b": 7.6, "c": 7.2}, "principal_conductivities_W_per_m_K": [6.8, 7.6, 7.7], "isotopically_pure_conductivity_W_per_m_K": 7.4, "conductivity_in_100_nm_grains_W_per_m_K": 4.8, "conductivity_by_axis_within_one_100_nm_grain_W_per_m_K": {"a": 5.1, "b": 5.0, "c": 4.6}, "frequency_below_which_heat_is_carried_in_100_nm_grains_cm-1": {"50%": 98, "90%": 255}, "percent_of_heat_by_the_lowest_three_branches_in_100_nm_grains": 74, "lattice_thermal_diffusivity_mm2_per_s": 2.5, "isochoric_heat_capacity_MJ_per_m3_K": 2.96, "heat_carriers": {"median_free_path_nm": 43, "median_speed_km_per_s": 3.8, "median_lifetime_ps": 9.2, "percent_of_heat_capacity_that_carries_half_the_heat": 0.55}, "frequency_below_which_heat_is_carried_cm-1": {"50%": 74, "90%": 204}, "percent_of_heat_by_frequency_cm-1": {"0 to 50": 19, "50 to 100": 48, "100 to 150": 17, "150 to 200": 5, "200 to 250": 4, "250 to 300": 2, "over 300": 5}, "percent_of_heat_by_branch": {"1": 21, "2": 33, "3": 30, "4": 1, "5": 2, "6": 2, "7 to 30": 11}, "modes_that_carry_the_most_heat": [{"branch": 3, "at": "q = (0, 0, 1/9)", "equivalent_wavevectors": 2, "frequency_cm-1": 56, "speed_km_per_s": 7.1, "lifetime_ps": 41, "percent_of_heat": 4.0}, {"branch": 3, "at": "q = (1/11, −1/11, 0)", "equivalent_wavevectors": 2, "frequency_cm-1": 58, "speed_km_per_s": 8.1, "lifetime_ps": 30, "percent_of_heat": 3.5}, {"branch": 3, "at": "q = (0, 1/11, 0)", "equivalent_wavevectors": 2, "frequency_cm-1": 57, "speed_km_per_s": 7.9, "lifetime_ps": 29, "percent_of_heat": 3.2}, {"branch": 3, "at": "q = (1/11, 0, −1/9)", "equivalent_wavevectors": 2, "frequency_cm-1": 62, "speed_km_per_s": 8.0, "lifetime_ps": 22, "percent_of_heat": 2.7}, {"branch": 2, "at": "q = (0, 1/11, −1/9)", "equivalent_wavevectors": 2, "frequency_cm-1": 37, "speed_km_per_s": 4.0, "lifetime_ps": 71, "percent_of_heat": 2.0}, {"branch": 2, "at": "q = (−1/11, 1/11, 1/9)", "equivalent_wavevectors": 2, "frequency_cm-1": 37, "speed_km_per_s": 4.1, "lifetime_ps": 61, "percent_of_heat": 1.8}, {"branch": 1, "at": "q = (1/11, 0, 0)", "equivalent_wavevectors": 2, "frequency_cm-1": 31, "speed_km_per_s": 4.2, "lifetime_ps": 53, "percent_of_heat": 1.7}, {"branch": 3, "at": "q = (1/11, 0, 0)", "equivalent_wavevectors": 2, "frequency_cm-1": 59, "speed_km_per_s": 7.5, "lifetime_ps": 14, "percent_of_heat": 1.4}], "heat_capacity_weighted_anharmonic_linewidth_percent_of_frequency": 2.6, "cubic_forces_at_classical_thermal_displacements_percent_of_harmonic": 16, "four_phonon_percent_of_heat_carrying_phonons_scattering": 5, "tunnelling_percent_of_conductivity": 7}, "structure": {"cell": {"a": 5.111, "b": 5.114, "c": 5.552, "alpha": 91.15, "beta": 116.32, "gamma": 119.56}, "sites": [["Mn", "1a", 0, 0, 0], ["Fe", "1a", 0.4272, 0.7105, 0.1435], ["Ti", "1a", 0.0097, 0.5025, 0.5165], ["Ti", "1a", 0.425, 0.2095, 0.6349], ["O", "1a", 0.214, 0.7911, 0.3442], ["O", "1a", 0.2371, 0.9198, 0.8094], ["O", "1a", 0.4953, 0.5729, 0.8197], ["O", "1a", 0.5533, 0.4064, 0.348], ["O", "1a", 0.8862, 0.3109, 0.808], ["O", "1a", 0.9438, 0.1364, 0.3464]], "relaxed_in": "r²SCAN+U (U = 1.7 eV on Mn, 2.5 eV on Fe and 1.4 eV on Ti)", "starting_structure": "a calculated one from the Materials Project"}, "ground_state": {"method": "r²SCAN+U", "program": "dft", "energy_above_hull_meV_per_atom": 0, "magnetic_order": "antiferromagnetic"}, "notes_on_the_results": {"notes": ["The direction of the lowest principal value lies 16° from the normal to a and b.", "The conductivity would be 5% higher without four-phonon scattering, and unchanged in the relaxation-time approximation.", "Our own correction for the longest sound waves, which phono3py's mesh samples poorly, gives 15% of the conductivity.", "The grains' walls are taken to scatter every phonon. The conductivity in grains includes 0.52 W/(m K) of tunnelling, which was calculated again with the walls' scattering added to the modes' widths. The values by axis within one grain include tunnelling.", "Tunnelling isn't calculated again for the mean values without four-phonon scattering and with one isotope of each element, but is held at 0.51 W/(m K).", "By the fitted force constants, the lowest optical mode at Γ is 165 cm⁻¹, with 52% of its kinetic energy on Mn, 33% on Fe and 12% on Ti; and the lowest mode of the waves that double the cell, at q = (0, 0, 1/2), is 100 cm⁻¹, moving the atoms mostly along b, with 46% of its kinetic energy on Ti (25% on Ti2 and 21% on Ti1), 31% on O and 22% on Mn. A mode can be low because its atoms are heavy, so these shares needn't show which atom is held most loosely.", "A separate calculation of its harmonic spectrum, by frozen waves, found no imaginary mode at its own wavevectors."]}, "run_times": {"this_property": ["Drawing of randomly displaced supercells: 3 s on 4 vCPUs (AMD EPYC).", "r²SCAN+U single point, 146 runs (spin-polarised): from 25 s (60 atoms, 4 k-points) to 5.5 min (100 atoms, 6 k-points) on 16 vCPUs, summing to 3.5 h.", "PBEsol+U single point, 4 runs (20 atoms, spin-polarised): from 20 s (24 k-points, light settings) to 39 s (48 k-points) on 4 vCPUs (AMD EPYC), summing to 1.7 min.", "PBEsol+U single point (20 atoms, 192 k-points, spin-polarised): 56 s on 16 vCPUs (AMD EPYC).", "PBEsol+U search for the lowest filling of the orbitals, 2 runs (20 atoms, 12 k-points, spin-polarised, light settings): 23 to 42 s each on 4 vCPUs (AMD EPYC).", "PBEsol+U relaxation (20 atoms, 48 k-points, spin-polarised, 6 steps): 22 s on 16 vCPUs (AMD EPYC).", "PBEsol+U single point with band energies, 3 runs (20 atoms, 192 k-points, spin-polarised): from 42 s (bands at 30 k-points) to 80 s (bands at 132 k-points) on 16 vCPUs (AMD EPYC), summing to 3.0 min.", "PBEsol+U DFPT permittivity and Born charges with their ground state (20 atoms, 72 k-points, 288-point k-mesh for the field's response in a reduced basis, spin-polarised): 7.6 min on 32 vCPUs (AMD EPYC).", "phono3py and FourPhonon, phonon Boltzmann transport with three-phonon scattering and randomly sampled four-phonon processes, after a fit of force constants to given forces (10 atoms, 1,089 three-phonon q-points): 18 min on 16 vCPUs (AMD EPYC).", "Together these used 66 vCPU-hours."]}}